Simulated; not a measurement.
{"formula": "Cs2CdI3Cl", "space_group": "Immm", "property": "refractive index and optical absorption", "method": {"name": "r²SCAN+rVV10 by independent particles, moved to HSE06's gap, without excitons, local fields, phonons or spin–orbit coupling", "program": "dft", "known_error": "In our tests on 54 crystals with direct gaps over 1.2 eV, it missed the refractive index measured below the gap by 3% on average, while Abbe numbers were about a quarter too high, and absorption near the edge was often only half the measured."}, "notes": ["If p, d or f levels of I form a band edge, spin–orbit coupling mixes them, which can brighten a weak or forbidden transition, though not one that parity forbids, and can shrink the spread between polarisations.", "The onsets share the error of HSE06's gap. In our tests on 31 oxides and halides of Zn, Cd, Ga, In, Ge, Sn or Sb, HSE06's gap was nearly always narrower than the measured one, by 0.55 eV on average.", "The remaining notes are on the crystal's structure and ground state.", "The gap of a halide in r²SCAN+rVV10 is typically 25 to 35% too narrow, by our tests.", "With spin–orbit coupling a gap in r²SCAN+rVV10 is usually too narrow, so it needn't be nearer the real one than the gap without."], "caution": "Some of these results are doubtful; see the notes after them.", "values": {"refractive_index_at_long_wavelengths": 1.89, "electronic_permittivity": 3.58, "refractive_index_at_589_nm": 1.96, "refractive_index_at_589_nm_by_polarisation": {"along a": 1.89, "along b": 1.99, "along c": 2.0}, "birefringence_at_long_wavelengths": 0.081, "birefringence_at_589_nm": 0.107, "abbe_number": 16, "onset_of_direct_absorption_at_1_per_μm_eV": 3.16, "onset_above_band_gap_eV": 0.33, "onset_of_direct_absorption_at_10_per_μm_eV": 4.02, "direct_absorption_at_589_nm_per_μm": 0, "efficiency_of_an_ideal_solar_cell_0.5_μm_thick_by_direct_absorption_percent": 2.7}, "structure": {"cell": {"a": 5.37, "b": 5.866, "c": 18.827}, "sites": [["Cs", "4i", 0, 0, 0.3607], ["Cd", "2a", 0, 0, 0], ["I", "2d", 0.5, 0, 0.5], ["I", "4i", 0, 0, 0.158], ["Cl", "2b", 0, 0.5, 0.5]], "relaxed_in": "r²SCAN+rVV10", "starting_structure": "a calculated one from the Alexandria database"}, "ground_state": {"method": "r²SCAN+rVV10", "program": "dft", "energy_above_hull_meV_per_atom": 30, "magnetic_order": "none"}, "notes_on_the_results": {"notes": ["Every transition is moved up by 0.53 eV, which makes the least direct gap 3.10 eV, as in HSE06. The band gap in HSE06 is 2.83 eV, and without phonons nothing is absorbed between the two.", "The transition across r²SCAN+rVV10's least direct gap, at Γ, is weak: its Kane energy 2|p|²/m is 0.83 eV, as a mean over polarisations (0.71 along a, 1.8 along b and 0.00 along c). That is summed over the 2 transitions within about 0.03 eV of the lowest. The first transition at that point whose mean Kane energy is 1 eV or more lies 0.07 eV higher.", "Some polarisation reaches 1 per μm at 3.13 eV, and at 3.27 eV all of them do, a spread of 0.13 eV. By axis, it is first reached at 3.27 eV along a, 3.13 eV along b and 3.16 eV along c.", "Up to 10 eV, the mean ε₂, smoothed by 0.1 eV, has peaks of 1.4 at 4.3 eV, 5.2 at 6.4 eV and 5.5 at 7.8 eV.", "Sunlight (AM1.5G) offers 2.9 mA/cm² above the band gap of 2.83 eV, of which a film 500 nm thick on a mirror, with no reflection at its front, absorbs 1.2 by direct transitions. With only the radiative loss of a perfect absorber with that gap, a film's efficiency would be 2.7%.", "Spin–orbit coupling, which is left out, narrows the least direct gap by 0.31 eV, and may move the onsets by as much. A solar cell's efficiency could be far from this one."]}, "run_times": {"this_property": ["HSE06 single point with band energies (7 atoms, 40 k-points, bands at 5 k-points): 27 s on 16 vCPUs (Intel Xeon).", "r²SCAN+rVV10 single point with independent-particle optics (7 atoms, 64 k-points, 98 bands, k·p interpolation between the k-points): 75 s on 4 vCPUs (Intel Xeon).", "r²SCAN+rVV10 single point with independent-particle optics (7 atoms, 64 k-points, 1 k-point for the optics, 20 empty bands): 40 s on 4 vCPUs (Intel Xeon).", "Together these used 15 vCPU-minutes."]}}